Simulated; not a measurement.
{"formula": "Nb2NiSn", "space_group": "P4/mmm", "property": "electric field gradients and quadrupole couplings", "method": {"name": "r²SCAN", "program": "our DFT code", "known_error": "In our tests on 74 crystals, 83 quadrupole couplings of various elements lay typically 10% from the measured ones, and within 25% four times in five, though small ones can be far off."}, "notes": ["The gradients are for atoms at rest. Vzz is the tensor's principal value of largest size. A coupling is the size of eQVzz/h, for the isotope's tabulated quadrupole moment Q (Stone, IAEA, INDC(NDS)-0833, 2021).", "Spin–orbit coupling is left out, which can move the gradients at and beside Sn. In our tests it moved some heavy elements' by next to nothing, and Bi's in Bi₂Se₃ by over half.", "The gradient at Ni is less sure than the known error says. In our repeats of gradients over 0.3 × 10²¹ V/m² that passed our other checks, our DFT code's and VASP's sizes differed by over a quarter at 17 of 48 sites of Ni and 12 of 44 of Ir, against 4% of all others."], "caution": "Some of these results are doubtful; see the notes after them.", "structure": {"cell": {"a": 3.899, "c": 4.391}, "sites": [["Nb", "2e", 0, 0.5, 0.5], ["Ni", "1a", 0, 0, 0], ["Sn", "1c", 0.5, 0.5, 0]], "relaxed_in": "r²SCAN", "starting_structure": "a calculated one from the Alexandria database"}, "values": {"sites": {"Nb": {"Vzz_1e21_V_per_m2": -3.55, "asymmetry": 0.27, "Vzz_axis": "at right angles to c", "isotope": "93Nb", "quadrupole_coupling_size_MHz": 27.5, "highest_NQR_line_MHz": 4.56}, "Ni": {"Vzz_1e21_V_per_m2": -2.73, "asymmetry": 0.0, "isotope": "61Ni", "quadrupole_coupling_size_MHz": 10.7, "highest_NQR_line_MHz": 5.34}, "Sn": {"Vzz_1e21_V_per_m2": -12.1, "asymmetry": 0.0}}}, "ground_state": {"method": "r²SCAN", "program": "our DFT code", "energy_above_hull_meV_per_atom": 111, "magnetic_order": "none"}, "notes_on_the_results": {"notes": ["By Löwdin's projections, Nb's d orbitals hold 4.44 electrons, and dxy + dx²−y² − (dxz + dyz)/2 − dz² is −0.11, with z along the axis of Vzz. These counts move charge from anions to cations, so they compare only between sites with like neighbours, and to about 0.03 electron. A positive imbalance makes Vzz more positive, but uneven p orbitals, which aren't counted, often outweigh it.", "At Ni and Sn, a coarser mesh of k-points may change the gradient by up to a quarter, or by 0.04 × 10²¹ V/m² where it is small."]}, "run_times": {"this_property": ["Our DFT code, r²SCAN single point with electric field gradients (4 atoms, 14,400 k-points): 17 s on 16 vCPUs (AMD EPYC).", "Our DFT code, r²SCAN single point with electric field gradients (4 atoms, 5,850 k-points): 31 s on 4 vCPUs (AMD EPYC).", "Our DFT code, r²SCAN single point (4 atoms, 3,136 k-points): 23 s on 4 vCPUs (AMD EPYC).", "Together these used 8.1 vCPU-minutes."]}}